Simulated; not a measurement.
{"formula": "RbHSO4", "space_group": "P2_1/c", "property": "lattice thermal conductivity", "of": {"temperature_K": 300}, "method": {"name": "the phonons' Boltzmann equation with three-phonon, four-phonon and isotope scattering, and wave-like tunnelling between branches, on forces from r²SCAN", "program": "The DFT code, phono3py 4.13 and FourPhonon 1.3, with our own scripts for the force constants", "known_error": "In our tests near 300 K, some in PBEsol, crystals that were too anharmonic for this method or had imaginary modes came out at 0.3 to 4 times the measured value."}, "notes": ["The crystal is taken as perfectly ordered, and any mixing of its elements on one kind of site, as in a solid solution, would usually lower the conductivity, and greatly if their masses differ widely.", "An element's sites are numbered in the order in which the structure lists them.", "Wavevectors q are in the reciprocal axes of the conventional cell.", "The remaining notes are on the crystal's structure and ground state.", "The gap in r²SCAN is typically 20 to 30% too narrow, by our tests."], "caution": "Some of these results are doubtful; see the notes after them.", "structure": {"cell": {"a": 7.435, "b": 7.801, "c": 7.492, "beta": 108.77}, "sites": [["Rb", "4e", 0.201, 0.1256, 0.1968], ["H", "4e", 0.3836, 0.6971, 0.932], ["S", "4e", 0.2505, 0.6242, 0.2077], ["O", "4e", 0.097, 0.7532, 0.6334], ["O", "4e", 0.2028, 0.0126, 0.816], ["O", "4e", 0.3302, 0.559, 0.0649], ["O", "4e", 0.4245, 0.7278, 0.3428]], "relaxed_in": "r²SCAN", "starting_structure": "a calculated one from the Materials Cloud three-dimensional crystals database, as copied in the data set Massive Atomic Diversity"}, "values": {"conductivity_W_per_m_K": null}, "ground_state": {"method": "r²SCAN", "program": "dft", "energy_above_hull_meV_per_atom": 0, "magnetic_order": "none"}, "notes_on_the_results": {"notes": ["The conductivity isn't settled, since the calculation gives its phonons a mean width of 48.1% of their frequencies, counting none as over 100%, which is too wide for the method, whose limit is 8%. That width may be the method's error, since the crystal has stiff bonds, with phonons up to 3020 cm⁻¹, and where such bonds swing, as in a molecular ion, this method can overstate four-phonon scattering. Without four-phonon scattering, whose calculated rates are unsure once they are so high, the mean width would be 6.3%. The fitted force constants give no imaginary phonon.", "The solution itself came to 1.04 W/(m K), as a mean over directions. That and the figures below may be far off, and count as no values. In our tests, crystals that were too anharmonic mostly came out at 0.4 to 0.9 times their measured conductivities, but CuI at 4 times. The force constants were fitted to the forces in 70 randomly displaced supercells, with Born charges found by perturbation theory with r²SCAN.", "By direction, the solution came to 0.95 W/(m K) along a, 1.08 along b and 1.24 along c, and its principal values are 0.72, 1.08 and 1.31. The lowest lies 21° from the normal to b and c.", "The heat capacity is 1.73 MJ/(m³ K). In displacements as large as classical thermal motion's, the cubic forces are 14% of the harmonic ones. The strongest bonds set that figure, which says little of a loosely held atom. Over all the modes, most of which carry little heat, the phonons' widths are on average 48.1% of their frequencies, and would be 6.3% without four-phonon scattering. Four-phonon collisions make 56% of the scattering of those that carry the heat.", "Half of the heat is carried by phonons below 33 cm⁻¹, and nine tenths below 455, in a spectrum that reaches 3020 and whose widest gap runs from 1344 to 2904. Half is carried by free paths of over 1.2 nm, in modes that hold 0.69% of the heat capacity. Half is carried by phonons that are faster than 1.6 km/s, and half by those that live longer than 0.87 ps. These medians follow whichever modes still carry the heat, so more scattering can raise them.", "By frequency, in steps of 100 cm⁻¹ from zero, the shares of the heat are 67, 4, 2, 0, 22 and 4%, with 2% above 600. By branch, counted from the lowest at each wavevector, the first 6 carry 8, 33, 19, 0, 0 and 0%, and the other 78 together 39%.", "These are the 8 modes with the largest shares of the heat on this mesh of 245 wavevectors, each with its number of equivalent wavevectors, its frequency, speed and lifetime, and their joint share: branch 3 at q = (1/7, 0, 0), ×2, 23 cm⁻¹, 3.5 km/s, 2.4 ps, 4.9%; branch 3 at q = (1/7, 0, −1/7), ×2, 29 cm⁻¹, 3.5 km/s, 1.8 ps, 3.7%; branch 2 at q = (1/7, 0, −1/7), ×2, 16 cm⁻¹, 1.9 km/s, 6.0 ps, 3.6%; branch 2 at q = (0, 0, 1/7), ×2, 14 cm⁻¹, 2.1 km/s, 4.8 ps, 3.4%; branch 2 at q = (1/7, 0, 0), ×2, 13 cm⁻¹, 1.6 km/s, 7.0 ps, 3.1%; branch 2 at q = (1/7, 1/5, 0), ×4, 23 cm⁻¹, 2.1 km/s, 1.9 ps, 3.0%; branch 2 at q = (0, 1/5, 0), ×2, 17 cm⁻¹, 2.0 km/s, 2.9 ps, 2.8%; branch 2 at q = (0, 1/5, 1/7), ×4, 19 cm⁻¹, 1.8 km/s, 2.4 ps, 2.8%. The modes nearest Γ also stand for the longer waves that the mesh misses, so their shares, and those of the lowest frequencies, depend on the mesh. The four-phonon rates are sampled at random, so the lifetime and share of a mode that is scattered mostly that way can be far off.", "It would be 22% higher without four-phonon scattering, the same with one isotope of each element, and the same by relaxation times. Tunnelling between modes gives 92% of it, or 0.96 W/(m K), which is left out of the shares of the heat above. In grains of 100 nm, whose walls scatter every phonon, it is 1.03 W/(m K), or 99% as much. That includes 0.96 W/(m K) of tunnelling, which was calculated again with the walls' scattering added to the modes' widths. Of the heat in those grains, tunnelling aside, half is carried below 35 cm⁻¹ and nine tenths below 455, and the lowest three branches carry 59%. With tunnelling, the conductivity within such a grain is 0.95 W/(m K) along a, 1.08 along b and 1.24 along c. Tunnelling isn't calculated again for the mean values without four-phonon scattering and with one isotope of each element, but is held at 0.96 W/(m K).", "By the fitted force constants, the lowest optical mode at Γ is 49 cm⁻¹, with 52% of its kinetic energy on O (26% on O4 and 17% on O1) and 39% on Rb; and the lowest mode of the waves that double the cell, at q = (1/2, 0, 0), is 23 cm⁻¹, moving the atoms mostly along c, with 48% of its kinetic energy on Rb, 34% on O (10% on O4) and 17% on S. Under 40 cm⁻¹ the fit can be off by tens of cm⁻¹, and can hide a weak instability. A mode can be low because its atoms are heavy, so these shares needn't show which atom is held most loosely.", "At 300 K its phonons are strongly damped. Heat then also shifts their frequencies, which is left out, and can change the value by a third or more. The widths and the four-phonon share may be too high, and the conductivity too low, since the crystal has stiff bonds, with phonons up to 3020 cm⁻¹, and where such bonds swing, as in a molecular ion, this method can overstate four-phonon scattering. Hydrogen's zero-point motion is large, and its effect on the force constants is left out. In our test, r²SCAN gave LiH 1.5 times its measured conductivity, and NaH 3 times a pressed pellet's.", "A separate calculation of its harmonic spectrum, by frozen waves, found no imaginary mode at its own wavevectors."]}, "run_times": {"this_property": ["Drawing of randomly displaced supercells: 3 s on 4 vCPUs (AMD EPYC).", "r²SCAN single point, 72 runs: from 5 s (84 atoms, 4 k-points) to 26 s (140 atoms, 4 k-points) on 16 vCPUs (AMD EPYC), summing to 17 min.", "r²SCAN single point, 2 runs (112 atoms, 1 k-point): 20 to 21 s each on 4 vCPUs (AMD EPYC).", "r²SCAN DFPT permittivity and Born charges with their ground state (28 atoms, 3×3×3 k-mesh, further k-points of its own for the field's response): 22 s on 16 vCPUs (AMD EPYC).", "phono3py and FourPhonon, phonon Boltzmann transport with three-phonon scattering and randomly sampled four-phonon processes, after a fit of force constants to given forces (28 atoms, 245 three-phonon q-points): 15 min on 16 vCPUs (Intel Xeon).", "Together these used 8.8 vCPU-hours."]}}